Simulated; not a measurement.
{"title": "Further dissociation, on bare Co(0001): first MoO₂Cl₂ dissociates at its bond to Cl; and in this step the fragment gives Cl to the face", "sort": "further dissociation", "process": "Steps of this sort occur in chemical vapour and atomic layer deposition. These molecules and this surface are one of many combinations that were calculated for comparison, and need not be a working process.", "equation": "MoO₂Cl* → MoO₂* + Cl*", "notation": "A star marks what is bound to the surface.", "surface": "bare Co(0001), carrying the product of MoO₂Cl₂ → MoO₂Cl* + Cl*. Its Mo atom is bonded to four Co of the face's own", "molecules": ["MoO₂Cl₂, dichlorodioxomolybdenum"], "series": [{"series": "on several surfaces: first MoO₂Cl₂ dissociates at its bond to Cl; and in this step the fragment gives Cl to the face", "what_changes": "the surface", "here": "bare Co(0001)"}, {"series": "on bare Co(0001): first a precursor of Mo dissociates at its bond to Cl; and in this step the fragment gives Cl to the face", "what_changes": "the rest of the precursor", "here": "MoO₂Cl₂"}, {"series": "on bare Co(0001): MoO₂Cl₂ loses one Cl after another, the first as it arrives from the gas", "what_changes": "the number of ligands already lost", "here": 1}], "method": {"slab": "The slab was cut from the bulk crystal, with 4 atomic layers. The lowest 2 are held at the bulk's places. The cell has r²SCAN+rVV10's own lattice constants. For this record DFT relaxed all but the 32 held atoms of the slab's 69 (Co₆₄MoO₂Cl₂), in a periodic cell of 9.85 by 9.85 Å at 120° (0.84 nm²) that is 22.5 Å high.", "dft": "Plane-wave PAW DFT in our DFT code, with a cutoff of 540 eV (around which the plane waves fade out), a 3×3 mesh of k-points shifted from Γ by 0.5 and 0.5 of a step, Gaussian smearing of 0.2 eV and a dipole correction. Structures were converged on r²SCAN+rVV10's own forces, to 0.03 eV/Å unless a doubt says otherwise, by our optimiser, in which a learned potential only chooses the next point. Each energy is then a single point with a search for lower electronic states, magnetic ones included. That search keeps the metal's magnetic order.", "search": "Paths were searched with the potential PET-MAD (PET-MAD-S 1.6, learned from r²SCAN without spin), with D3(BJ) added. From 3 choices of reacting atoms it relaxed 225 poses with the bonds half made, tried to climb from 11 of them to saddles, and drove the bonds from 20 other starts, and found 23 paths, repeats included. The choices were of these sorts: towards a Co atom bonded to nine Co and one Mo; towards a Co atom bonded to nine Co. A second learned potential made 127 further searches for saddles. The path that is given began as the second potential's proposal. 7 of the lowest paths were then tried in DFT. The record gives one that runs downhill from the gas if there is one, and otherwise the lowest, preferring those without side reactions. Each saddle has a negative curvature in DFT, and was followed down on both sides. A lower path, or another reaction altogether, may exist.", "zero_point_terms": "They are harmonic, from the vibrations of 6 atoms at and around the reacting bonds, with all the others held. Each is for r²SCAN+rVV10's own states, and needn't suit a method whose value is between others.", "warnings": "The optimiser's points go through the program's interface for dynamics, which can warn of a trajectory's energy whenever the search jumps to an unrelated structure. A real change of electronic state at a given structure shows against its single point, and is then listed as a doubt."}, "known_errors": ["This sort of step hasn't been checked against measurements. Where 17 of our saddles' energies from the gas were set against experiments, mostly for small molecules on silicon and metals, r²SCAN+rVV10 was off by 0.38 eV on average (70% of their mean size), and too low in 16. On the same structures the error was 0.30 eV (55%) in rev-vdW-DF2, 0.28 eV (51%) in RPBE.", "In 97 random steps of this kind, searched with one potential, a second search with twice the tries found a path more than 0.1 eV lower, or one with no barrier, in 16, where barriers averaged 0.9 eV. Three slower ones hadn't ended, and neither search can find a mechanism that wasn't among its routes.", "On our structures, mostly of non-metals, VASP's single points repeated 133 of r²SCAN+rVV10's barriers to 0.008 eV on average (1% of their mean size), and 159 reaction energies to 0.012 eV (1%). A finer k-mesh moved such values by under 0.01 eV on average (under 1%), and by 0.17 eV at most.", "Energies are electronic ones, extrapolated to no smearing, with no zero-point, thermal or entropy terms and no spin–orbit coupling. They hold for this slab and coverage, and the slab's size wasn't varied for this case."], "reacting_bonds": {"site_and_mechanism": "towards a Co atom bonded to nine Co", "bonds_to_break": ["Mo65–Cl68"], "pairs_that_the_search_drew_together": ["Cl68–Co51"]}, "outcome": "One saddle was found on the path.", "values": [{"quantity": "barrier", "definition": "The energy of the saddle less that of the surface before the step. The path itself starts 0.08 eV above the latter, and no barrier between those two was calculated.", "eV": {"r²SCAN+rVV10": 0.56, "rev-vdW-DF2": 0.69, "RPBE": 0.81}, "agreement": "The slab's 2 methods with dispersion span 0.13 eV, or 23% of r²SCAN+rVV10's value.", "zero_point_term_to_add_eV": {"r²SCAN+rVV10": -0.02}}, {"quantity": "reverse barrier", "definition": "The energy of the saddle less that of the path's end.", "eV": {"r²SCAN+rVV10": 0.05, "rev-vdW-DF2": 0.06, "RPBE": 0.05}, "agreement": "The slab's 2 methods with dispersion span 0.01 eV.", "zero_point_term_to_add_eV": {"r²SCAN+rVV10": -0.01}}, {"quantity": "reaction energy", "definition": "The energy of the path's end less that of the surface before the step. It's negative where the step releases energy. The product is the minimum in which this path ends, and may not be the lowest.", "eV": {"r²SCAN+rVV10": 0.51, "rev-vdW-DF2": 0.62, "RPBE": 0.76}, "zero_point_term_to_add_eV": {"r²SCAN+rVV10": -0.01}}], "rate_constants": {"about": "log₁₀ of rates in s⁻¹ over one saddle at one site, by harmonic transition-state theory. Each takes its method's energies, and r²SCAN+rVV10's quantum vibrations of the atoms that the zero-point terms cover, with those under 50 cm⁻¹ raised to that. The spread is that of the methods with dispersion. It isn't the whole error, since tunnelling, other paths, anharmonic motion and the other atoms' entropy are left out. None is given where a barrier is too low for the theory, or from a molecule that the method binds by under 3kT. They haven't been checked against measurements, and aren't rates of growth or etching.", "tables": [{"of": "From the surface before the step over the saddle.", "rates": [{"celsius": 100, "log10_per_second": {"r²SCAN+rVV10": 5.1, "rev-vdW-DF2": 3.3, "RPBE": 1.6}, "spread_in_decades": 1.8}, {"celsius": 200, "log10_per_second": {"r²SCAN+rVV10": 6.7, "rev-vdW-DF2": 5.3, "RPBE": 4.0}, "spread_in_decades": 1.4}, {"celsius": 300, "log10_per_second": {"r²SCAN+rVV10": 7.7, "rev-vdW-DF2": 6.6, "RPBE": 5.5}, "spread_in_decades": 1.1}, {"celsius": 400, "log10_per_second": {"r²SCAN+rVV10": 8.4, "rev-vdW-DF2": 7.5, "RPBE": 6.5}, "spread_in_decades": 0.9}]}, {"of": "Backwards from the path's end over the saddle.", "rates": [{"celsius": 100, "log10_per_second": {"r²SCAN+rVV10": 11.9, "rev-vdW-DF2": 11.7, "RPBE": 11.9}, "spread_in_decades": 0.2}, {"celsius": 200, "log10_per_second": {"r²SCAN+rVV10": 12.1, "rev-vdW-DF2": 11.9, "RPBE": 12.0}, "spread_in_decades": 0.2}, {"celsius": 300, "log10_per_second": {"r²SCAN+rVV10": 12.2, "rev-vdW-DF2": 12.0, "RPBE": 12.1}, "spread_in_decades": 0.2}, {"celsius": 400, "log10_per_second": {"r²SCAN+rVV10": 12.2, "rev-vdW-DF2": 12.1, "RPBE": 12.2}, "spread_in_decades": 0.1}]}]}, "notes": ["A separate search over sites and conformers found no product of this equation alone that lies more than 0.05 eV below this path's."], "states": {"about": "All of these are r²SCAN+rVV10's, unless a key names another method. An atom's number is its place in the cell, and a bonded neighbour is any atom within about 1.3 times the sum of the covalent radii, which at a saddle can be a mere contact. Energies count from the surface before the step, with any arriving gas far away. An imaginary wavenumber is from DFT's curvature along a direction that the optimiser's model gave, so its size is a lower limit. Atoms' moments are Hirshfeld's. A d band's centre is taken from 10 eV below the Fermi level to 5 eV above. The dipole is the whole cell's, and is positive where its positive end is on top.", "in_order": [{"state": "the surface before the step", "is": "a minimum", "energy_eV": 0.0, "lengths_Å": {"Mo65–Cl68": 2.27, "Cl68–Co51": 4.03}, "bonded_neighbours_Å": {"Co51": "9 Co at 2.37 to 2.50", "Mo65": "O67 1.75, O66 1.85, Cl68 2.27, Co55 2.27, Co59 2.66, Co60 2.81, Co54 2.91", "Cl68": "Mo65 2.27"}, "bader_charges_e": {"Co51": 0.04, "Mo65": 1.8, "Cl68": -0.54}, "moments_muB": {"cell": 114.81, "Co51": 1.85, "Mo65": -0.31, "Cl68": -0.04}, "work_function_eV": 5.24, "d_band_centres_from_the_fermi_level_eV": {"Co51": -1.83, "Mo65": -0.97}, "cell's_moment_by_method_muB": {"r²SCAN+rVV10": 114.8, "rev-vdW-DF2": 105.3, "RPBE": 106.4}, "dipole_e_Å": -0.03}, {"state": "the path's start", "is": "a minimum", "energy_eV": 0.08, "lengths_Å": {"Mo65–Cl68": 2.33, "Cl68–Co51": 3.72}, "other_bonds_since_the_reactants": "Co50–Cl68 formed, and Co60–Mo65 and Co60–O67 parted"}, {"state": "the saddle", "is": "a saddle", "energy_eV": 0.56, "lengths_Å": {"Mo65–Cl68": 2.94, "Cl68–Co51": 2.4}, "imaginary_wavenumber_per_cm": 88, "bonded_neighbours_Å": {"Co51": "9 Co at 2.38 to 2.51, Cl68 2.40", "Mo65": "O67 1.68, O66 1.91, Co55 2.33, Co54 2.64, Co59 2.78, Co50 2.90, Cl68 2.94", "Cl68": "Co50 2.36, Co51 2.40, Co62 2.51, Mo65 2.94"}, "bader_charges_e": {"Co51": 0.16, "Mo65": 1.61, "Cl68": -0.58}, "moments_muB": {"cell": 115.64, "Co51": 1.83, "Mo65": 0.11, "Cl68": 0.07}, "work_function_eV": 5.32, "dipole_e_Å": -0.07, "other_bonds_since_the_reactants": "Co50–Mo65, Co50–Cl68 and Co62–Cl68 formed, and Co60–Mo65 and Co60–O67 parted"}, {"state": "the path's end", "is": "a minimum", "energy_eV": 0.51, "lengths_Å": {"Mo65–Cl68": 3.37, "Cl68–Co51": 2.37}, "bonded_neighbours_Å": {"Co51": "Cl68 2.37, 9 Co at 2.38 to 2.50", "Mo65": "O67 1.69, O66 1.92, Co55 2.34, Co54 2.56, Co59 2.75, Co50 2.77", "Cl68": "Co62 2.30, Co50 2.37, Co51 2.37"}, "bader_charges_e": {"Co51": 0.17, "Mo65": 1.52, "Cl68": -0.55}, "moments_muB": {"cell": 115.47, "Co51": 1.84, "Mo65": -0.11, "Cl68": 0.08}, "work_function_eV": 5.46, "dipole_e_Å": -0.14, "other_bonds_since_the_reactants": "Co50–Mo65, Co50–Cl68 and Co62–Cl68 formed, and Co60–Mo65 and Co60–O67 parted"}]}, "structures": {"about": "Positions in Å of the reacting groups and the atoms that hold them, with the vacuum along +z. The slab is periodic in its plane, so two bonded atoms may be printed a cell apart. The minima and saddles are r²SCAN+rVV10's.", "the path's start": "Co50 0.01 2.84 12.14; Co51 -1.23 4.96 11.96; Co54 2.48 2.81 11.93; Co55 1.19 5.03 11.94; Co59 3.70 4.99 12.04; Co62 -2.47 2.85 11.97; Mo65 1.90 4.44 14.06; O66 3.51 3.62 13.53; O67 2.06 5.82 15.02; Cl68 0.27 2.89 14.67", "the saddle": "Co50 0.08 2.83 12.12; Co51 -1.22 4.97 12.03; Co54 2.45 2.76 11.93; Co55 1.21 5.05 11.88; Co59 3.67 4.99 12.09; Co62 -2.48 2.83 12.07; Mo65 1.78 4.26 13.99; O66 3.49 3.57 13.50; O67 1.51 5.33 15.26; Cl68 -1.09 3.63 14.00", "the path's end": "Co50 0.10 2.87 12.28; Co51 -1.23 4.98 12.03; Co54 2.45 2.74 11.93; Co55 1.21 5.07 11.90; Co59 3.69 5.01 12.07; Co62 -2.50 2.82 12.04; Mo65 1.87 4.18 13.96; O66 3.62 3.56 13.44; O67 1.32 4.85 15.40; Cl68 -1.44 3.58 13.93"}, "run_times": ["search for the lowest product with the learned potential PET-MAD and D3(BJ), 2 runs (69 atoms): 396 to 452 s each on 16 vCPUs (AMD EPYC).", "first guesses at the step's saddles with the learned potential PET-MAD and D3(BJ), 2 runs (69 atoms): 242 to 325 s each on 16 vCPUs (AMD EPYC).", "relaxations with a learned potential, and not DFT, 2 runs (69 atoms): 24 to 43 s each on one shared H100.", "checks of the proposed structures with the learned potential PET-MAD and D3(BJ), 3 runs (69 atoms): 21 to 85 s each on 8 vCPUs (AMD EPYC, Intel Xeon).", "r²SCAN+rVV10 relaxation in our DFT code, with the learned potential PET-OMat choosing the steps (64 atoms): 409 s on 16 vCPUs (AMD EPYC).", "r²SCAN+rVV10 single point in our DFT code, with a search for lower electronic states, 14 runs (64 to 69 atoms): 335 to 1,549 s each on 16 vCPUs (AMD EPYC, Intel Xeon, Intel Xeon 6975P-C).", "r²SCAN+rVV10 relaxation of a molecule in our DFT code, with the learned potential PET-MAD choosing the steps (5 atoms): 17 s on 8 vCPUs (AMD EPYC).", "r²SCAN+rVV10 single point of a molecule in our DFT code, with a search for lower electronic states (5 atoms): 25 s on 8 vCPUs (AMD EPYC).", "r²SCAN+rVV10 relaxation in our DFT code, with the learned potential PET-MAD choosing the steps, 10 runs (69 atoms): 679 to 1,760 s each on 16 vCPUs (AMD EPYC, Intel Xeon, Intel Xeon 6975P-C).", "search for the step's paths with the learned potential PET-MAD and D3(BJ) (69 atoms): 2,056 s on 16 vCPUs (AMD EPYC).", "searches for saddles and their ends with a learned potential, and not DFT, 3 runs (69 atoms): 13 to 57 s each on one shared H100.", "turning groups about their bonds, with no energies: 5 s on 4 vCPUs (Intel Xeon).", "r²SCAN+rVV10 search for saddles and their ends in our DFT code, with the learned potential PET-MAD choosing the steps (69 atoms): 13,820 s on 16 vCPUs (AMD EPYC).", "rev-vdW-DF2 single point in our DFT code, with a search for lower electronic states (69 atoms): 169 s on 16 vCPUs (AMD EPYC).", "RPBE single point in our DFT code, with a search for lower electronic states (69 atoms): 520 s on 16 vCPUs (Intel Xeon).", "rev-vdW-DF2 single points on 2 structures in our DFT code, with a search for lower electronic states (69 atoms): 527 s on 16 vCPUs (AMD EPYC).", "RPBE single points on 2 structures in our DFT code, with a search for lower electronic states (69 atoms): 583 s on 16 vCPUs (AMD EPYC).", "r²SCAN+rVV10 force constants by finite differences in our DFT code, 3 runs (69 atoms): 3,118 to 4,635 s each on 16 vCPUs (AMD EPYC 9755, Intel Xeon)."]}